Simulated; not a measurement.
{"formula": "RbK2AgBr5", "space_group": "Cmc2_1", "property": "Bader charges", "method": {"name": "r²SCAN+rVV10, with Bader's analysis of the density", "program": "our DFT code", "known_error": "In our tests on over 100 crystals, our DFT code's and VASP's mean charges of an element differed by 0.01 e in the median, and by about 0.3 e at most, in perchlorates, where our DFT code's match a calculation with all the electrons."}, "notes": ["Sites are numbered by element in the order of the structure's list, and are given only where an element's atoms differ by 0.05 e or more.", "A Bader charge is not an oxidation state: in a salt it's usually smaller, and in an alloy it also counts how the atoms share the space.", "Our own script averages the atoms' charges, and gives any maximum of the density on a bond between two like atoms of a non-metal or metalloid to those atoms.", "The remaining notes are on the crystal's structure and ground state.", "A non-collinear magnetic order, of which none was calculated, may be lower.", "r²SCAN+rVV10 can choose the wrong magnetic order, or give one to a crystal that really has none."], "caution": "The crystal's structure or ground state is in some doubt; see the notes after the results.", "structure": {"cell": {"a": 4.593, "b": 19.563, "c": 13.176}, "sites": [["Rb", "4a", 0, 0.2192, 0], ["K", "4a", 0, 0.0978, 0.3258], ["K", "4a", 0, 0.1302, 0.714], ["Ag", "4a", 0, 0.477, 0.5733], ["Br", "4a", 0, 0.0477, 0.9688], ["Br", "4a", 0, 0.2687, 0.3103], ["Br", "4a", 0, 0.354, 0.6513], ["Br", "4a", 0, 0.3915, 0.0167], ["Br", "4a", 0, 0.4816, 0.2633]], "relaxed_in": "r²SCAN+rVV10", "starting_structure": "a calculated one from the Alexandria database"}, "values": {"mean_charges_e": {"Rb": 0.84, "K": 0.85, "Ag": 0.63, "Br": -0.63}, "charges_of_unlike_sites_e": {"Br1": -0.55, "Br2": -0.82, "Br3": -0.55, "Br4": -0.65, "Br5": -0.59}, "mean_basin_volumes_Å3": {"Rb": 28.7, "K": 22.0, "Ag": 20.3, "Br": 40.0}}, "ground_state": {"method": "r²SCAN+rVV10", "program": "our DFT code", "energy_above_hull_meV_per_atom": 67, "magnetic_order": "antiferromagnetic"}, "notes_on_the_results": {"notes": ["The remaining notes are on the crystal's structure and ground state.", "In r²SCAN+rVV10, a gap as narrow as this crystal's is often half the real one, or less."]}, "run_times": {"this_property": ["Our DFT code, r²SCAN+rVV10 single point with Bader charges (36 atoms, 96 k-points, spin-polarised): 14 min on 16 vCPUs (Intel Xeon)."]}}